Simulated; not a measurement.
{"formula": "CeN", "space_group": "Fm-3m", "property": "relaxed structure and ground state", "method": {"name": "rev-vdW-DF2", "program": "VASP 6.6.1", "in_general": "The crystal is relaxed with density functional theory in VASP, a plane-wave PAW code, using rev-vdW-DF2, a nonlocal van der Waals functional, with spin. DFT starts from a learned potential's guess (PET-MAD or PET-OMat) where that lies near the starting structure, and from the starting structure too where the guess goes far. A few collinear magnetic orders are tried wherever a moment survives, and the relaxation keeps the starting symmetry unless such an order lowers it. All this is at 0 K, for perfectly ordered crystals, without zero-point energy, spin–orbit coupling or a Hubbard U. VASP gives the energies, forces and stresses, and our own optimiser moves the atoms and the cell, with the stress corrected for the finite cutoff.", "caveats": ["A partly filled f shell can have several states, which VASP didn't search, so this one may not be the lowest. We haven't tested this functional against measurements on such crystals."]}, "notes": ["Ce's 4f electrons are in the valence. Functionals often place such levels poorly, and we haven't tested rev-vdW-DF2 on them.", "A partly filled f shell can have several states, which VASP didn't search, so this one may not be the lowest. We haven't tested this functional against measurements on such crystals."], "values": {"volume_Å3_per_atom": 15.94, "density_g_per_cm3": 8.03, "formation_energy_eV_per_atom": -1.619, "band_gap_eV": 0.0, "magnetic_order": "ferromagnetic", "net_spin_moment_μB_per_formula_unit": 0.34, "largest_atomic_spin_moment_μB": 0.28}, "structure": {"cell": {"a": 5.034}, "sites": [["Ce", "4a", 0, 0, 0], ["N", "4b", 0.5, 0.5, 0.5]], "relaxed_in": "rev-vdW-DF2", "starting_structure": "a measured one from the Crystallography Open Database", "before_relaxation": {"space_group": "Fm-3m", "cell": {"a": 5.011}, "sites": [["Ce", "4a", 0, 0, 0], ["N", "4b", 0.5, 0.5, 0.5]]}}, "measured": ["Measured at an unlisted temperature: a = 5.011 Å (Wyckoff, Crystal Structures, volume 1, 1963; COD 9008612). The relaxed volume is 1.4% larger."], "notes_on_the_results": {"notes": ["Relaxed CeN: space group Fm-3m, 2 atoms in the primitive cell, 15.94 Å³ per atom, 8.03 g/cm³", "Neighbours: Ce has 6 N at 2.52 Å and 12 Ce at 3.56 Å [CeN₆ octahedron]. N has 6 Ce at 2.52 Å.", "Formation energy: −1.619 eV per atom, from fcc Ce (space group Fm-3m) and N₂ molecules.", "Magnetism: undecided, since the lowest states are too close to rank with confidence. One has no moments, and the results here are for another, which is ferromagnetic, with a net moment of 0.34 μB per formula unit (μ₀M = 0.122 T). The pairs that N bridges at over 140° are Ce–N–Ce at 5.03 Å (180°). The moments within atomic spheres, whose radii are about 0.4 of each atom's shortest bond and so grow with it, are Ce 0.28 μB. DFT often gives a metal weak moments that the real one lacks, so these may not be real.", "This is the lowest state found from eight collinear starts. On the structure relaxed from parallel spins, rougher runs with fewer k-points give the states these energies in meV per Ce: parallel, 0; no moments, +2.2. With each relaxed and with the full k-points, the best other state lies 1.8 meV per Ce higher.", "Band gap (rev-vdW-DF2): none, so it is a metal. The density of states at the Fermi level, averaged over about 0.1 eV, is 1.24 per eV per atom. Its spin polarisation is 13%, in favour of the majority spin."]}, "run_times": {"this_calculation": ["VASP, rev-vdW-DF2 single point, 21 runs (light settings): from 14 s (2 atoms, 5×5×5 k-mesh, spin-polarised) to 1.9 min (4 atoms, 864 k-points, spin-polarised) on 16 vCPUs, summing to 15 min.", "The learned potential PET-OMat, finite-difference Hessian to precondition DFT's relaxation, 3 runs (2 atoms): 7 to 8 s each on 4 vCPUs (Intel Xeon), summing to 23 s.", "VASP, rev-vdW-DF2 relaxation, 3 runs (2 atoms, 3 steps): from 61 s (11×11×11 k-mesh, spin-polarised) to 1.8 min (15×15×15 k-mesh, spin-polarised) on 16 vCPUs, summing to 3.8 min.", "VASP, rev-vdW-DF2 single point with band energies (2 atoms, 15×15×15 k-mesh, bands at 132 k-points, spin-polarised): 51 s on 16 vCPUs (AMD EPYC).", "Together these used 5.2 vCPU-hours."]}}